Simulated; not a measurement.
{"formula": "NaUO2(BO3)", "space_group": "Pbcm", "property": "spin–orbit splittings at the band edges", "method": {"name": "r²SCAN with spin–orbit coupling", "program": "dft", "known_error": "In our tests on 11 semiconductors with no atom heavier than tellurium, r²SCAN's split-off energies were typically 5% under the measured ones (in Carrier and Wei, arXiv:cond-mat/0403409), while its gaps are usually too narrow, and its spin splittings have had only one test against measurement (Sakano et al., arXiv:1205.3005)."}, "notes": ["The bands, and so the gap, were made self-consistent with spin–orbit coupling, with no atom moved.", "The crystal has an inversion, which with time reversal keeps every level twofold, so no band's spins are split.", "Coordinates of k are in the reciprocal axes of the conventional cell.", "The remaining notes are on the crystal's structure and ground state.", "Where empty 5f levels set the gap, that in r²SCAN can be far narrower than a hybrid functional's, and we haven't tested it against measurement.", "With spin–orbit coupling a gap in r²SCAN is usually too narrow, so it needn't be nearer the real one than the gap without."], "values": {"r²SCAN_gap_without_the_coupling_eV": 2.28, "r²SCAN_gap_with_the_coupling_eV": 2.1, "valence_top_at": "zone-boundary point k = (0.5, 0, 0)", "conduction_bottom_at": "zone-boundary point k = (0.5, 0, 0)", "valence_spin_splitting_meV": 0, "valence_spin_splitting_coefficient_α_eV_Å": 0, "conduction_spin_splitting_meV": 0, "conduction_spin_splitting_coefficient_α_eV_Å": 0}, "structure": {"cell": {"a": 5.819, "b": 10.651, "c": 6.869}, "sites": [["Na", "4c", 0.1064, 0.25, 0], ["U", "4d", 0.4, 0.5662, 0.25], ["B", "4d", 0.2964, 0.8513, 0.25], ["O", "4d", 0.16, 0.4576, 0.25], ["O", "4d", 0.1773, 0.741, 0.25], ["O", "4d", 0.3525, 0.1724, 0.25], ["O", "8e", 0.3666, 0.5887, 0.5826]], "relaxed_in": "r²SCAN", "starting_structure": "a measured one from the Crystallography Open Database"}, "ground_state": {"method": "r²SCAN", "program": "dft", "energy_above_hull_meV_per_atom": 0, "magnetic_order": "none"}, "notes_on_the_results": {"notes": ["Without the coupling, neither edge is a threefold level that lies clear of the other bands, so no split-off energy is given."]}, "run_times": {"this_property": ["r²SCAN+SOC single point with band energies (32 atoms, 24 k-points, with a search for the band edges over many further k-points): 12 min on 16 vCPUs (AMD EPYC)."]}}